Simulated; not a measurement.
{"material": "amorphous SiO₂/largely crystalline HfO₂ with an oxide layer of 75% Li and 25% Na", "family": "dipole layers between amorphous silica and largely crystalline hafnia", "design": {"dopant": "Li", "codopant": "Na", "share": 25}, "added_cations_1e14_per_cm2": {"Li": 5.44, "Na": 1.81}, "method": "Learned potentials made this structure. NEP89 quenched the two films, and PET-MAD relaxed them, and then, with every mass set to 25 u, melted the middle of the stack at 5000 K, held it at 3200 K for 4.5 ps, cooled it to 1400 K in 9 ps and then to 100 K, and relaxed it. r²SCAN in our DFT code at 500 eV (PAW, Γ point, dipole correction) then relaxed it for up to 12 steps, towards 0.12 eV/Å. Atoms tagged 0 stayed where the potentials put them, and those tagged 2 moved as one body. The undoped stacks' and crystalline oxides' values were calculated beforehand in our DFT code, with the same PAW files. A threshold shift is the vacuum step of a blank, which is the same stack with a layer of HfO₂, less this stack's.", "check_against_measurements": {"summary": "This method missed its check against measured shifts twice. At first, against the stack with no layer, only three of La, Al, Y, Mg and Sc had the right sign, where four were asked. The blank was brought in after that, and Ti, Ta, Sr and three lanthanides were tried, the last with Y standing in for them in the melt. Differences between layers were then 0.32 V off (root mean square), where 0.25 was allowed and predicting no change gives 0.44. Against the blank, ten of the 11 shifts were too negative, and two of the three measured as positive weren't reproduced. The most negative shift was about twice the largest reported for it, and for the four new elements with negative measured shifts, differences were no better than predicting none. So the check supports a large change's direction, and not its size. Most measured doses are unknown, and two values are inferred from abstracts. The other elements, and the gap, thickness and energy, are unchecked.", "properties": {"threshold shift": {"bar": "missed, with differences between layers 0.32 V off, where 0.25 was allowed and predicting no change gives 0.44, and two of three measured positive shifts not reproduced", "least_change_taken_as_resolved": "0.75 V"}}}, "limits": "There is no silicon channel, gate metal or fixed charge, and the layer was put at the interface by hand. The potentials have no explicit long-range electrostatics. PET-MAD's energies favour large dipoles more than r²SCAN's do, so it probably exaggerates differences between layers. The slab's free faces can set its gap. The melt's height is fixed by an assumed volume for each oxide, which the added thickness mostly repeats.", "zero_of_the_shifts": "The blank only adds HfO₂ to HfO₂, which should shift nothing, yet its vacuum step lies 0.26 ± 0.05 V from that of the stack with no layer, for an unknown cause. So the zero of these shifts is unsure by about that much, and those from the blank were mostly more negative than the measured ones.", "cells": 127, "threshold_shift_V": {"mean": -1.028, "standard_error": 0.078}, "added_thickness_angstrom": {"mean": 1.077, "standard_error": 0.025}, "slab_gap_r2SCAN_plus_HSE06_opening_eV": {"mean": 4.939, "standard_error": 0.046}, "energy_per_cation_from_crystalline_oxide_eV": {"mean": -0.856, "standard_error": 0.03}, "single_cells_shifts_V": [0.02, -0.02, -0.81, -1.3, -0.22, -0.62, -1.44, -1.09, -0.66, -2.14, 0.0, -1.31, -0.46, -1.47, 1.36, -0.48, -1.16, -0.42, -2.05, -0.9, -1.54, -0.93, -1.54, -0.98, -1.25, -1.64, -2.72, -2.24, -0.64, -1.76, -1.29, -0.9, -0.39, 0.02, -0.72, -1.02, -1.87, -2.02, 0.01, -0.43, -0.52, -0.74, -1.26, -1.21, -0.65, -1.28, 0.19, 1.06, -0.25, -1.1, -1.41, -2.94, -0.35, 0.5, -1.73, -1.69, -1.52, -0.98, -1.13, -2.33, -1.4, -0.29, -0.36, -2.03, -1.36, -2.04, -0.27, -1.15, -1.35, -1.35, 0.08, -1.06, -0.98, -2.01, -0.03, -2.6, -0.18, -2.22, -1.22, -3.31, -0.59, -2.64, -1.48, -0.37, -0.67, -1.55, -1.13, -1.68, -0.57, -1.26, -0.54, 0.61, -0.36, 0.82, -2.85, -1.01, -2.27, -1.03, -0.07, -1.43, -0.99, -1.98, -0.65, 0.1, -0.64, -1.62, -1.08, -1.14, -1.66, -2.8, -2.16, 0.19, -0.45, -0.15, -1.96, -0.59, -1.74, -0.86, -0.94, -1.68, 0.46, -0.09, -1.95, -1.49, -1.49, 1.1, -0.75], "report": "Means over 127 cells, each ± its standard error. Learned potentials melted, quenched and relaxed them, and r²SCAN relaxed their middles further.\nLeft out: 1 because an atom of the melt reached an outer face.\nThreshold shift from the blank: −1.03 ± 0.08 V. Single cells scatter by 0.88 V, with quartiles of −1.55, −1.06 and −0.44 V.\nThat is a dipole of −0.38 ± 0.03 D for each added cation, counted positive where the hafnia's side is positive.\nFrom the stack with no layer, the shift would be −0.76 ± 0.09 V. The check against measurements didn't settle which zero is better.\nFormal ionic charges on the same atoms, with no electronic screening, would give −1.47 ± 0.27 V from the blank.\nIn 4 of the cells, HSE06 at fixed atoms moves the shift by −0.02 ± 0.01 V. That isn't included.\nNo measured shift was compared for Li.\nNo measured shift was compared for Na.\nLi: effective coordination number 3.0, with Li–O bonds of 1.94 Å. Of its oxygens, 60% also bind Si and 59% Hf. Its depths have a standard deviation of 2.5 Å.\nNa: effective coordination number 4.0, with Na–O bonds of 2.38 Å. Of its oxygens, 65% also bind Si and 54% Hf. Its depths have a standard deviation of 2.2 Å.\nAgainst the stack with no layer, Si–O–Si bridges change by −1.6 ± 0.2 a cell, and oxygens on just one Si by +3.5 ± 0.3. Against the blank, whose HfO₂ itself opens about two bridges, they change by +0.4 ± 0.2 and −0.6 ± 0.3.\nThickness added to the stack with no layer: +1.08 ± 0.02 Å. The melt was held 1.09 Å taller, by an assumed 15.0 Å³ for each added cation with its oxygen, so this thickness mostly repeats an input.\nGap of the whole slab: 4.94 ± 0.05 eV, against 5.09 in the blank. It is r²SCAN's mean of 3.84 eV, plus the 1.10 eV that HSE06 adds in 4 of the cells.\nIn r²SCAN the highest filled state lies 94% on O, with 40% in the two unmelted outer layers. In r²SCAN the lowest empty state lies 52% on O, 34% on Hf, 11% on Si, with 65% in the two unmelted outer layers. A state's shares are as our DFT code divides it among the atoms, and another division would give other shares.\nEnergy to take in a cation from Li₂O (space group 225, relaxed in r²SCAN in VASP) and Na₂O (space group 225, relaxed in r²SCAN in VASP): −0.86 ± 0.03 eV. It includes what the fast quench leaves in the glass.\nr²SCAN's root mean square force on the melted atoms was 0.24 eV/Å before it relaxed them. The largest force left in a cell has a median of 0.10 eV/Å, and is at most 1.35.", "run_times": ["melt and quench of 2 cells with the learned potential PET-MAD, 64 runs (156 atoms): 2,222 to 4,991 s each on 4 vCPUs (AMD EPYC, Intel Xeon).", "r²SCAN relaxation in our DFT code, 127 runs (156 atoms): 95 to 758 s each on 16 vCPUs (AMD EPYC, Intel Xeon).", "HSE06 single point in our DFT code, 4 runs (156 atoms): 324 to 595 s each on 16 vCPUs (AMD EPYC, Intel Xeon)."]}